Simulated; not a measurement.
{"formula": "BaCu3V2O8(OH)2", "space_group": "P-1", "property": "Bader charges", "method": {"name": "r²SCAN+U (U = 3 eV on Cu and 1 eV on V), with Bader's analysis of the density", "program": "our DFT code", "known_error": "In our tests on over 100 crystals, our DFT code's and VASP's mean charges of an element differed by 0.01 e in the median, and by about 0.3 e at most, in perchlorates, where our DFT code's match a calculation with all the electrons."}, "notes": ["Sites are numbered by element in the order of the structure's list, and are given only where an element's atoms differ by 0.05 e or more.", "A Bader charge is not an oxidation state: in a salt it's usually smaller, and in an alloy it also counts how the atoms share the space.", "Our own script averages the atoms' charges, and gives any maximum of the density on a bond between two like atoms of a non-metal or metalloid to those atoms.", "The remaining notes are on the crystal's structure and ground state.", "In our tests on ten oxides and oxychlorides of divalent Cu, the gap in r²SCAN with a U missed measured ones by 0.4 eV on average, and was from 1.0 too narrow to 0.4 too wide.", "r²SCAN+U can choose the wrong magnetic order, or give one to a crystal that really has none.", "With a U, an order of the d orbitals can distort a crystal far more than it really does."], "structure": {"cell": {"a": 5.846, "b": 5.954, "c": 7.637, "alpha": 67.76, "beta": 88.39, "gamma": 60.77}, "sites": [["Ba", "1a", 0, 0, 0], ["Cu", "1b", 0, 0, 0.5], ["Cu", "1g", 0, 0.5, 0.5], ["Cu", "1h", 0.5, 0.5, 0.5], ["V", "2i", 0.3911, 0.197, 0.2309], ["O", "2i", 0.2009, 0.5931, 0.623], ["O", "2i", 0.2491, 0.9879, 0.3106], ["O", "2i", 0.2719, 0.0129, 0.7051], ["O", "2i", 0.2717, 0.4582, 0.3239], ["O", "2i", 0.3096, 0.3597, 0.9899], ["H", "2i", 0.2424, 0.5026, 0.7684]], "relaxed_in": "r²SCAN+U (U = 3 eV on Cu and 1 eV on V)", "starting_structure": "a calculated one from the Materials Project"}, "values": {"mean_charges_e": {"Ba": 1.69, "Cu": 1.29, "V": 2.27, "O": -1.14, "H": 0.66}, "charges_of_unlike_sites_e": {"O1": -1.21, "O2": -1.14, "O3": -1.11, "O4": -1.16, "O5": -1.08}, "mean_basin_volumes_Å3": {"Ba": 25.0, "Cu": 8.9, "V": 7.5, "O": 14.1, "H": 1.3}}, "ground_state": {"method": "r²SCAN+U", "program": "our DFT code", "energy_above_hull_meV_per_atom": 0, "magnetic_order": "ferrimagnetic"}, "notes_on_the_results": {"notes": ["The remaining notes are on the crystal's structure and ground state.", "The crystal's relaxation began in space group C2/m with 18 atoms in the primitive cell, and didn't keep that symmetry."]}, "run_times": {"this_property": ["Our DFT code, r²SCAN+U single point with Bader charges (18 atoms, 192 k-points, spin-polarised): 55 s on 16 vCPUs (AMD EPYC)."]}}